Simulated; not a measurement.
{"material": "amorphous W₅₉Mo₃₃Ta₈", "nominal_atomic_percent": {"Mo": 33.0, "Ta": 8.0, "W": 59.0}, "how_its_cells_were_made": "The learned potential PET-MAD-S 1.6 cooled 6 melts of about 100 atoms (starting temperature 2900 to 3300 K) at 74 to 230 K/ps, with its pressure corrected to DFT's, to 45% of their starting temperature, and then to 300 K in a few ps. VASP, in r²SCAN at one k-point, without spin, then relaxed each glass's atoms and volume at 0 K. So fast a quench leaves more disorder than a real glass has, and the composition may really crystallise or unmix.", "cell": "Number 2 of 5. One cell's values scatter about the glass's.", "atoms_in_the_cell": {"Mo": 33, "Ta": 8, "W": 59}, "structure": {"method": "A learned potential's quench, relaxed in r²SCAN by VASP.", "cubic_cell_side_angstrom": 11.822, "positions_angstrom": {"Mo": [[8.52, 5.99, 9.17], [5.24, 1.25, 4.59], [8.07, 8.32, 3.16], [3.47, 7.72, 5.92], [2.09, 3.91, 2.78], [10.19, 11.48, 8.45], [3.75, 9.42, 0.28], [10.89, 3.66, 2.31], [4.66, 5.42, 6.64], [4.84, 11.65, 2.06], [7.6, 3.43, 9.96], [1.66, 7.35, 3.49], [11.41, 9.17, 9.63], [2.17, 5.17, 5.38], [4.48, 10.36, 4.88], [7.59, 8.07, 0.68], [0.55, 1.79, 8.01], [3.55, 0.73, 8.69], [8.03, 10.61, 1.89], [8.52, 8.66, 5.61], [10.75, 7.93, 4.03], [8.31, 6.13, 4.48], [2.97, 2.12, 1.09], [2.9, 0.79, 6.25], [3.28, 5.4, 10.37], [4.43, 7.6, 8.67], [9.07, 8.65, 8.27], [1.82, 11.54, 0.95], [1.08, 6.92, 10.71], [5.45, 2.66, 7.33], [6.22, 4.43, 4.82], [11.78, 11.8, 5.55], [4.38, 4.71, 0.8]], "Ta": [[10.14, 1.91, 6.61], [10.44, 4.79, 11.17], [9.51, 3.94, 4.96], [0.62, 7.22, 6.04], [7.32, 5.32, 11.68], [5.84, 7.74, 4.69], [2.81, 3.41, 7.76], [2.26, 10.22, 10.14]], "W": [[0.16, 4.46, 6.8], [0.51, 10.17, 3.16], [1.07, 11.12, 7.96], [9.82, 7.36, 11.11], [7.55, 1.83, 5.38], [7.33, 1.18, 2.32], [10.2, 8.73, 1.59], [7.6, 4.24, 7.04], [0.04, 6.37, 1.44], [1.46, 4.34, 0.23], [9.89, 10.52, 3.94], [6.95, 10.81, 4.39], [5.97, 2.28, 0.37], [6.06, 1.05, 9.75], [2.69, 0.51, 3.69], [7.06, 8.05, 9.82], [11.61, 11.55, 10.67], [0.58, 2.69, 4.94], [8.66, 11.22, 6.39], [5.82, 0.05, 7.06], [11.01, 9.41, 6.64], [10.36, 2.11, 9.88], [5.75, 5.32, 9.21], [2.99, 9.51, 2.84], [4.35, 3.06, 10.21], [5.06, 10.15, 9.64], [7.59, 10.78, 9.03], [6.46, 10.68, 11.72], [1.6, 8.51, 8.12], [9.83, 6.38, 6.59], [6.95, 6.81, 7.06], [4.08, 0.33, 11.35], [8.6, 0.62, 11.17], [5.16, 7.32, 11.48], [10.56, 11.53, 1.29], [11.28, 6.62, 8.7], [8.92, 2.89, 0.66], [11.73, 2.1, 0.36], [9.59, 1.34, 3.79], [3.64, 3.18, 5.05], [3.64, 10.1, 7.47], [5.49, 8.94, 2.16], [6.21, 6.14, 2.33], [2.24, 6.04, 8.07], [7.71, 3.72, 2.78], [8.05, 1.61, 8.22], [0.3, 1.19, 2.87], [2.74, 6.91, 1.12], [1.74, 1.62, 10.36], [0.82, 9.12, 0.69], [11.54, 5.45, 4.07], [4.93, 3.04, 2.69], [0.72, 4.15, 9.56], [1.88, 9.88, 5.44], [9.94, 4.04, 8.26], [9.26, 5.88, 1.92], [9.24, 9.88, 11.04], [6.3, 9.33, 7.06], [3.95, 5.86, 3.63]]}}, "density": {"method": "The volume that VASP's r²SCAN gave after the learned potential's quench.", "known_error": "Against 31 measured amorphous metals it was 3% high on average, and its root-mean-square error in a change was 9%.", "g_per_cm3": 15.5}, "resistivity": {"method": "Calculated by the Kubo–Greenwood formula, in r²SCAN without spin, by our plane-wave PAW DFT code, at 500 eV on a shifted 3×3×3 mesh. The formula's delta function is broadened to a half-width of 0.1 eV at 1/e of its height. The conductivity is averaged over the axes. The structure is VASP's relaxed one, with no thermal motion, so the temperature enters only by the Fermi function. Spin–orbit coupling, localisation beyond the cell, and a real sample's impurities, voids and surfaces are left out.", "known_error": "It narrowly missed our bar on 93 measured amorphous metals with under 40% of Mn, Fe and Co. It was about 10% low on average, and the root-mean-square error of the logarithm was 26% (32% among films), against 53% for one constant. By a split made afterwards, the 71 that are based on transition metals give 21% against 28%, with 83% of clearly different pairs in the right order, where our bar is 85%. All ten that measure over 300 µΩ cm came out at 0.4 to 0.7 of that. Only one of the 93 held nitrogen, and none was a boride or phosphide of an early transition metal.", "cautions": ["Some of these results are doubtful; see the notes after them."], "at_300_k_microohm_cm": 119.0, "at_other_broadenings_microohm_cm": {"0.05 eV": 127.0, "0.2 eV": 116.0, "0.4 eV": 113.0}, "notes_on_the_results": {"cautions": ["In this cell, Bragg reflections are stronger than in most of our glasses, and such partial order can lower the resistivity.", "Among the checked alloys that were calculated at 100 to 200 µΩ cm, one constant did as well as this method (22%), so a small difference from another such alloy may not be real."]}}, "density_of_states": {"method": "Our sums over the same levels, in r²SCAN without spin, by our plane-wave PAW DFT code, each broadened by exp(−x²/s²) with s = 0.15 eV, and counting both spins.", "known_error": "It wasn't checked against measurements. A measured Sommerfeld coefficient is larger than the bare one, by the electrons' coupling to vibrations and spins.", "at_the_fermi_level_per_ev_and_atom": 0.72}, "run_times": ["r²SCAN ground state and Kubo–Greenwood sums in our DFT code (100 atoms): 393 s on 16 vCPUs (AMD EPYC)."]}